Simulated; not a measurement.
{"formula": "K3NpPu3Te8", "space_group": "R-3m", "property": "effective masses", "method": {"name": "r²SCAN+rVV10 without spin–orbit coupling or phonons, as the bare bands' conductivity masses, averaged over each edge's carriers at 300 K", "program": "The DFT code and BoltzTraP2 26.3.1"}, "notes": ["A carrier's mass is the harmonic mean over directions.", "The distance to the next band is the least at one k-point, among the states within 0.1 eV of the edge.", "A density-of-states mass is that of one band with both spins which would hold as many carriers.", "Spin–orbit coupling splits a degenerate valence top, and can make the holes' density-of-states mass lighter.", "The moments are held in their order, which a real crystal may have lost at 300 K. Another order, even of nearly the same energy, can halve or double a heavy mass.", "Values are capped at 50 mₑ. A heavier mass is only rough, and the interpolation's noise can make it far too light.", "In reality an actinide's 5f bands are much changed by spin–orbit coupling and by correlation, which are left out, so the figures for any edge that is made of them are only a rough guide.", "Coordinates of k are in the reciprocal axes of the conventional cell.", "The remaining notes are on the crystal's structure and ground state.", "A partly filled 5f shell has several states in r²SCAN, and a calculation can end in one that is up to 0.1 eV per atom above the lowest, with another gap and another ranking of the magnetic orders.", "The ground state's moments on neptunium and plutonium are the spins alone, without the orbital moments that spin–orbit coupling brings. The real moments on neptunium and plutonium, and their order, may be quite different, or they may vanish.", "Spin–orbit coupling, which is left out, splits the 5f bands of neptunium and plutonium, and may change the band gap markedly.", "With moments on an open 5f shell, the gap in r²SCAN+rVV10 was typically one to two thirds of HSE06's in our tests, both without spin–orbit coupling, which may narrow them.", "r²SCAN+rVV10 can choose the wrong magnetic order, or give one to a crystal that really has none."], "caution": "Some of these results are doubtful; see the notes after them.", "structure": {"cell": {"a": 9.068, "c": 24.37}, "sites": [["K", "9d", 0.5, 0, 0.5], ["Np", "3a", 0, 0, 0], ["Pu", "9e", 0.5, 0, 0], ["Te", "6c", 0, 0, 0.262], ["Te", "18h", 0.1629, 0.8371, 0.07]], "relaxed_in": "r²SCAN+rVV10", "starting_structure": "a calculated one from the Alexandria database"}, "values": {"electron_mass_mₑ": 4.5, "electron_masses_by_direction_mₑ": {"in the ab plane": 3.1, "along c": "over 50"}, "electron_density_of_states_mass_mₑ": 6.5, "effective_density_of_conduction_states_at_300_K_per_cm3": 4.2e+20, "conduction_bottom_at": "zone-boundary point k = (0, 0.5, 1)", "distance_to_the_next_conduction_band_of_its_spin_eV": 0.0, "distance_to_the_conduction_bottom_of_the_other_spin_eV": 0.29, "hole_mass_mₑ": 3.9, "hole_masses_by_direction_mₑ": {"in the ab plane": 2.7, "along c": "over 50"}, "hole_density_of_states_mass_mₑ": 4.0, "effective_density_of_valence_states_at_300_K_per_cm3": 2e+20, "valence_top_at": "Γ", "distance_to_the_next_valence_band_of_its_spin_eV": 0.0, "distance_to_the_valence_top_of_the_other_spin_eV": 0.59}, "ground_state": {"method": "r²SCAN+rVV10", "program": "dft", "energy_above_hull_meV_per_atom": 44, "magnetic_order": "ferrimagnetic"}, "notes_on_the_results": {"notes": ["Electrons, whose edge lies at the zone-boundary point k = (0, 0.5, 1): 3.08 mₑ in the ab plane and over 65 along c, with a harmonic mean of 4.51. Their density-of-states mass, that of one band with both spins which would hold as many carriers as all their valleys do, is 6.50 mₑ. At the edge's own wavevector, the next band of its spin lies 0.19 eV higher. Among the states within 0.1 eV of the edge, that vertical distance falls to zero. The other spin's edge lies about 0.29 eV higher.", "Holes, whose edge lies at Γ: 2.68 mₑ in the ab plane and 62 along c, with a harmonic mean of 3.93. Their density-of-states mass, that of one band with both spins which would hold as many carriers as all their valleys do, is 3.99 mₑ. Two bands of one spin meet at the edge, to within 5 meV. The other spin's edge lies about 0.59 eV lower.", "HSE06 puts the conduction bottom at zone-boundary point k = (0, 0, 1.5), so the electrons' masses may differ from these.", "The gap of these bands, 0.51 eV, is well under HSE06's, 1.26, so their edges may be other states than the real ones, or have other shapes."], "on_the_method": {"known_error": "We have no test on magnets or on bands as narrow as its electrons' and holes', whose masses depend strongly on the functional, and whose real carriers often hop as small polarons."}}, "run_times": {"this_property": ["r²SCAN+rVV10 single point with band energies, 7 runs (15 atoms, 196 k-points, spin-polarised): from 3.9 min to 21 min (both of those: bands at 16 k-points) on 16 vCPUs (Intel Xeon), summing to 56 min.", "BoltzTraP2, band interpolation and Boltzmann transport (15 atoms, 21 bands, 302 irreducible k-points): 6 s on 4 vCPUs (AMD EPYC).", "Together these used 15 vCPU-hours."]}}